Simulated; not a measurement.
{"subject": "A step of wet etching: the Si–H bond of SiF₃–H, attacked in water by water, helped by NH₃, with 3 further water molecules", "context": "The molecule can be a dissolved product of etching. The etchant is met in ammonia and the SC-1 clean. Clusters and etchants are crossed systematically, so this needn't be a workable etch, and one step's rate isn't a film's etch rate.", "cluster_smiles": "F[Si:1](F)(F)[H:2]", "etchant_smiles": "[OH2:3].N", "numbered_atoms": "1 is the centre, 2 leaves it, and 3 or an atom like it attacks. Protons on N, O, S and halogens are free to move, so the names are of the starting forms.", "total_charge": 0, "method": {"search": "A learned potential (OrbMol-v2), with a correction for the solvent that we fitted to DFT, searched at random for the complexes, intermediates and saddles, with protons passing directly or by way of the other molecules. It kept only paths on which the named etchant breaks the named bond, though a water may bind the centre too, and which leave the cluster's other bonds whole. So an attack by another of the molecules, on another bond or on a capping group may be faster. Most of that search ran on a quicker network that we taught to copy the potential, which then refined the lowest. All structures are closed shells, so no path by way of radicals, or of the solid's own electrons and holes, was searched.", "structures_and_vibrations": "B3LYP-D4 in PySCF, in a C-PCM continuum of water with SMD's radii (but at least 2 Å for metals), then converged the lowest candidates, followed each saddle downhill to both its ends by relaxations in short steps, and gave the vibrations, by differences of its forces. Its basis is def2-SVP on H to F, and def2-TZVP on heavier atoms without the main groups' f functions, with diffuse functions on N, chalcogens and halogens. Every structure, vibration and energy here is from DFT or beyond. ", "energies": "Final energies are single points by PySCF, in the def2-TZVPD basis with density fitting, in SMD's continuum of water at 25 °C, with SMD18's radii for Br and I and at least 2 Å for each metal. Elements past Kr have def2's scalar-relativistic core potentials, and there is no other relativity, no spin–orbit coupling and no counterpoise correction. The second continuum is C-PCM, with 1.2 times the van der Waals radii (1.32 Å for H, and at least 2.4 Å for metals) and no surface tensions. The values in a vacuum are on the same structures. There most ions with two or more negative charges don't bind their last electrons, which only the basis holds in. CCSD(T) is a composite estimate of its basis limit in a vacuum, with ωB97M-V's solvation energy added: Hartree–Fock in quadruple zeta, MP2's correlation extrapolated from triple and quadruple zeta (both by PySCF), and Psi4's DLPNO-CCSD(T) less its local MP2 in triple zeta, with its normal cut-offs, but for a tight one on pairs and looser ones on triples. The bases are jun-cc-pV(n+d)Z for H, B to F and Al to Cl, cc-pwCVnZ for the d block, and aug-cc-pwCVnZ less its highest diffuse shell for the heavier p block, with core potentials from Cu on. The d block's outer cores and the heavier p block's d shells are correlated, and other cores are frozen. On 14 small reactions of ours, the local approximation was 0.014 eV (0.6% of their mean size) from canonical CCSD(T) on average, and at most 0.04 eV (3%), and bound every complex a little too weakly.", "charges_and_bond_orders": "Charges, Wiberg's bond orders (both in intrinsic atomic orbitals) and frontier levels are ωB97M-V's in SMD. Atoms are numbered by their lines in that point's own structure, and angles are in degrees.", "free_energies": "A free energy adds to each method's energy the zero-point and thermal terms of a rigid rotor and harmonic oscillator, with Grimme's free-rotor entropy for soft modes, at 1 mol/L. Each state is the lowest arrangement that was found for it, with no symmetry number or entropy of conformers, so values are for one bond. Changes of conformer and of hydrogen bonds, the moves of protons away from an intermediate's centre or within the reactants' and products' complexes, and a metal's uptake of water are all taken to be fast.", "barriers_and_rates": "The barrier is the largest rise in free energy along the path, from the separate reactants, their complex, or any intermediate that is reached before that rise's top. B3LYP-D4, with estimated thermal terms, judges which minima off the path are so reached. But where such a minimum seemed deep enough to raise the barrier, and its way in lay within about 30 kJ/mol of that top, ωB97M-V at 25 °C settles it for all methods. Every method's barrier is along the path that is lowest by ωB97M-V, which needn't be its own lowest. Rates are Eyring's, with no tunnelling or recrossing. The continuum is that of pure water at 25 °C at every temperature, which is a rough stand-in for a hot or concentrated bath, and its own entropy is counted in the energy. Bringing molecules together costs a gas's entropy here, so a barrier from the separate reactants probably grows too fast with temperature, by roughly 15 kJ/mol in 100 K, and these rates give no reliable activation energy."}, "known_errors": "These calculations missed their check against measurements, in every method. On 31 measured rates of molecules in water, ωB97M-V's barriers are 13 kJ/mol (17%) off on average, which is over a hundredfold in rate. It orders 49 of 53 clearly different pairs of molecules' rates rightly, but its differences are about as far off as the measured ones are large. Against 19 etch rates of Si, Ge and their compounds, each taken as one site's barrier, it's 27 kJ/mol (30%) off, and orders only 16 of 21 clear pairs rightly, so it doesn't predict selectivities. Its 22 activation energies are 30 kJ/mol (51%) too low on average. No molecule tested an oxidation, fluoride's attack on Si, or any bond of Si or Ge but Si–O, and nothing tested HfO₂, ZrO₂, a low-k film or any III–V compound but AlN. For Si–Si and Si–H bonds, ωB97M-V's barriers are 4 kJ/mol (5%) off on average against five etch rates of silicon, in baths with no oxidant. Water's own path also runs in such a bath, so a barrier above water's doesn't mean that this etchant slows the step. In our own tests, three new searches in place of the one, with an earlier and less thorough way of following them up, moved 102 barriers by 4 kJ/mol (6%) on average, 13 of them by over 10, and by at most 26. Converging and vibrating the structures again in a triple-zeta basis on every atom moved 21 smaller cases' barriers by 1.2 kJ/mol (1.4%) on average, and by at most 4. The forces leave out the grid's response. Adding it, on a finer grid, moved 34 structures' free energies by 0.3 kJ/mol on average (0.4% of a typical barrier), and by at most 3.", "separate_reactants": {"about": "The zero of every level is the cluster alone at 1 mol/L, and the etchant together with its waters at 1 mol/L, each in the continuum.", "cluster": {"centre": "Si2", "centre's_charge": 1.9, "centre's_neighbours": [{"atoms": "Si2–H5", "group": "H, which leaves", "length_ang": 1.453, "bond_order": 0.87, "charge": -0.18}, {"atoms": "Si2–F1", "group": "F", "length_ang": 1.59, "bond_order": 0.66, "charge": -0.57, "hydrogen_bonds_accepted": 0, "angle_from_the_leaving_atom": 112}, {"atoms": "Si2–F3", "group": "F", "length_ang": 1.59, "bond_order": 0.66, "charge": -0.57, "hydrogen_bonds_accepted": 0, "angle_from_the_leaving_atom": 112}, {"atoms": "Si2–F4", "group": "F", "length_ang": 1.59, "bond_order": 0.66, "charge": -0.57, "hydrogen_bonds_accepted": 0, "angle_from_the_leaving_atom": 112}], "highest_filled_eV": -13.462, "lowest_empty_eV": 1.014}, "etchant_with_its_waters": {"molecules": "NH₃ + 4 H₂O", "highest_filled_eV": -10.638, "imaginary_modes_counted_as_real_per_cm": ["34i"]}}, "mechanism": "associative: the centre takes a new group, and the bond breaks afterwards", "lowest_path_found": [{"point": "the reactants' complex", "molecules": "SiHF₃ + NH₃ + 4 H₂O", "free_energy_at_25_C_kJ_per_mol": {"ωB97M-V": 33.0, "PBE0-D3(BJ)": 33.2, "r²SCAN-D4": 31.2, "LC-ωPBE-D3(BJ)": 33.6, "CCSD(T)": 36.9, "ωB97M-V in C-PCM": 39.0}, "energy_without_thermal_terms_by_ωB97M-V_kJ_per_mol": -19.4, "centre": "Si2", "centre's_charge": 1.87, "centre's_neighbours": [{"atoms": "Si2–H5", "group": "H, which leaves", "length_ang": 1.447, "bond_order": 0.87, "charge": -0.18}, {"atoms": "Si2–F1", "group": "F", "length_ang": 1.592, "bond_order": 0.66, "charge": -0.57, "hydrogen_bonds_accepted": 0, "angle_from_the_leaving_atom": 112}, {"atoms": "Si2–F3", "group": "F", "length_ang": 1.59, "bond_order": 0.66, "charge": -0.57, "hydrogen_bonds_accepted": 0, "angle_from_the_leaving_atom": 113}, {"atoms": "Si2–F4", "group": "F", "length_ang": 1.592, "bond_order": 0.66, "charge": -0.57, "hydrogen_bonds_accepted": 0, "angle_from_the_leaving_atom": 112}]}, {"point": "held point 1", "what": "No lower saddle was found for this part, in which Si2–O10 forms, H19 moves from O9 to N7 and H20 moves from O10 to O9. In its place this is the structure relaxed with Si2–O10 held apart, from which DFT falls to the bonded side when it's let go.", "force_left_on_that_bond_eV_per_ang": 0.07, "free_energy_at_25_C_kJ_per_mol": {"ωB97M-V": 31.9, "PBE0-D3(BJ)": 32.0, "r²SCAN-D4": 29.3, "LC-ωPBE-D3(BJ)": 32.9, "CCSD(T)": 34.9, "ωB97M-V in C-PCM": 35.5}, "energy_without_thermal_terms_by_ωB97M-V_kJ_per_mol": -18.9, "note": "By ωB97M-V, with the thermal terms, it lies under a neighbouring minimum, and so is no barrier from that side.", "centre": "Si2", "centre's_charge": 1.87, "centre's_neighbours": [{"atoms": "Si2–H5", "group": "H, which leaves", "length_ang": 1.451, "bond_order": 0.87, "charge": -0.18}, {"atoms": "Si2–F1", "group": "F", "length_ang": 1.588, "bond_order": 0.66, "charge": -0.57, "hydrogen_bonds_accepted": 0, "angle_from_the_leaving_atom": 113}, {"atoms": "Si2–F3", "group": "F", "length_ang": 1.59, "bond_order": 0.66, "charge": -0.57, "hydrogen_bonds_accepted": 0, "angle_from_the_leaving_atom": 113}, {"atoms": "Si2–F4", "group": "F", "length_ang": 1.593, "bond_order": 0.66, "charge": -0.57, "hydrogen_bonds_accepted": 0, "angle_from_the_leaving_atom": 111}, {"atoms": "Si2–O10", "group": "OH₂", "length_ang": 3.368, "bond_order": 0, "charge": -0.79, "hydrogen_bonds_accepted": 1, "angle_from_the_leaving_atom": 66}]}, {"point": "intermediate 1", "what": "an adduct", "molecules": "SiH₂OF₃⁻ + NH₄⁺ + 3 H₂O", "free_energy_at_25_C_kJ_per_mol": {"ωB97M-V": -42.5, "PBE0-D3(BJ)": -40.6, "r²SCAN-D4": -46.6, "LC-ωPBE-D3(BJ)": -44.6, "CCSD(T)": -31.7, "ωB97M-V in C-PCM": -34.8}, "energy_without_thermal_terms_by_ωB97M-V_kJ_per_mol": -112.2, "centre": "Si2", "centre's_charge": 1.75, "centre's_neighbours": [{"atoms": "Si2–H5", "group": "H, which leaves", "length_ang": 1.473, "bond_order": 0.83, "charge": -0.24}, {"atoms": "Si2–F1", "group": "F", "length_ang": 1.645, "bond_order": 0.59, "charge": -0.61, "hydrogen_bonds_accepted": 0, "angle_from_the_leaving_atom": 119}, {"atoms": "Si2–F3", "group": "F", "length_ang": 1.725, "bond_order": 0.47, "charge": -0.63, "hydrogen_bonds_accepted": 1, "angle_from_the_leaving_atom": 90}, {"atoms": "Si2–F4", "group": "F", "length_ang": 1.746, "bond_order": 0.46, "charge": -0.63, "hydrogen_bonds_accepted": 1, "angle_from_the_leaving_atom": 90}, {"atoms": "Si2–O6", "group": "OH", "length_ang": 1.675, "bond_order": 0.7, "charge": -0.89, "hydrogen_bonds_accepted": 1, "angle_from_the_leaving_atom": 125}]}, {"point": "saddle 1", "what": "Between the two ends of its descents, Si2–O8 forms.", "unstable_mode_per_cm": "86i", "that_mode_mostly_changes": ["Si2–O8"], "free_energy_at_25_C_kJ_per_mol": {"ωB97M-V": -5.6, "PBE0-D3(BJ)": -0.7, "r²SCAN-D4": -9.2, "LC-ωPBE-D3(BJ)": -5.7, "CCSD(T)": 7.2, "ωB97M-V in C-PCM": -0.4}, "energy_without_thermal_terms_by_ωB97M-V_kJ_per_mol": -74.3, "centre": "Si2", "centre's_charge": 1.75, "centre's_neighbours": [{"atoms": "Si2–H5", "group": "H, which leaves", "length_ang": 1.494, "bond_order": 0.79, "charge": -0.29}, {"atoms": "Si2–F1", "group": "F", "length_ang": 1.692, "bond_order": 0.53, "charge": -0.64, "hydrogen_bonds_accepted": 0, "angle_from_the_leaving_atom": 89}, {"atoms": "Si2–F3", "group": "F", "length_ang": 1.707, "bond_order": 0.5, "charge": -0.61, "hydrogen_bonds_accepted": 1, "angle_from_the_leaving_atom": 164}, {"atoms": "Si2–F4", "group": "F", "length_ang": 1.65, "bond_order": 0.56, "charge": -0.62, "hydrogen_bonds_accepted": 0, "angle_from_the_leaving_atom": 101}, {"atoms": "Si2–O8", "group": "OH₂", "length_ang": 2.89, "bond_order": 0.07, "charge": -0.8, "hydrogen_bonds_accepted": 0, "angle_from_the_leaving_atom": 79}, {"atoms": "Si2–O10", "group": "OH", "length_ang": 1.718, "bond_order": 0.63, "charge": -0.89, "hydrogen_bonds_accepted": 1, "angle_from_the_leaving_atom": 92}]}, {"point": "intermediate 2", "what": "an adduct", "molecules": "SiH₄O₂F₃⁻ + NH₄⁺ + 2 H₂O", "free_energy_at_25_C_kJ_per_mol": {"ωB97M-V": -9.4, "PBE0-D3(BJ)": -3.5, "r²SCAN-D4": -13.1, "LC-ωPBE-D3(BJ)": -10.7, "CCSD(T)": 6.8, "ωB97M-V in C-PCM": -5.5}, "energy_without_thermal_terms_by_ωB97M-V_kJ_per_mol": -83.8, "centre": "Si2", "centre's_charge": 1.71, "centre's_neighbours": [{"atoms": "Si2–H5", "group": "H, which leaves", "length_ang": 1.493, "bond_order": 0.79, "charge": -0.29}, {"atoms": "Si2–F1", "group": "F", "length_ang": 1.718, "bond_order": 0.48, "charge": -0.67, "hydrogen_bonds_accepted": 0, "angle_from_the_leaving_atom": 91}, {"atoms": "Si2–F3", "group": "F", "length_ang": 1.74, "bond_order": 0.45, "charge": -0.63, "hydrogen_bonds_accepted": 1, "angle_from_the_leaving_atom": 90}, {"atoms": "Si2–F4", "group": "F", "length_ang": 1.694, "bond_order": 0.51, "charge": -0.65, "hydrogen_bonds_accepted": 0, "angle_from_the_leaving_atom": 96}, {"atoms": "Si2–O8", "group": "OH", "length_ang": 1.737, "bond_order": 0.59, "charge": -0.89, "hydrogen_bonds_accepted": 1, "angle_from_the_leaving_atom": 168}, {"atoms": "Si2–O9", "group": "OH₂", "length_ang": 2.088, "bond_order": 0.29, "charge": -0.72, "hydrogen_bonds_accepted": 0, "angle_from_the_leaving_atom": 83}]}, {"point": "saddle 2", "what": "Between the two ends of its descents, Si2–H5 breaks, H11 moves from O6 to O9, H18 moves from O9 to O10 and H21 moves from O10 to H5.", "unstable_mode_per_cm": "781i", "that_mode_mostly_changes": ["O10–H21", "H5–H21"], "free_energy_at_25_C_kJ_per_mol": {"ωB97M-V": 49.7, "PBE0-D3(BJ)": 45.4, "r²SCAN-D4": 23.9, "LC-ωPBE-D3(BJ)": 42.5, "CCSD(T)": 71.8, "ωB97M-V in C-PCM": 59.5}, "energy_without_thermal_terms_by_ωB97M-V_kJ_per_mol": -13.4, "centre": "Si2", "centre's_charge": 1.83, "centre's_neighbours": [{"atoms": "Si2–H5", "group": "H, which leaves", "length_ang": 1.642, "bond_order": 0.43, "charge": -0.28}, {"atoms": "Si2–F1", "group": "F", "length_ang": 1.715, "bond_order": 0.48, "charge": -0.66, "hydrogen_bonds_accepted": 0, "angle_from_the_leaving_atom": 88}, {"atoms": "Si2–F3", "group": "F", "length_ang": 1.715, "bond_order": 0.5, "charge": -0.66, "hydrogen_bonds_accepted": 0, "angle_from_the_leaving_atom": 84}, {"atoms": "Si2–F4", "group": "F", "length_ang": 1.717, "bond_order": 0.48, "charge": -0.66, "hydrogen_bonds_accepted": 0, "angle_from_the_leaving_atom": 84}, {"atoms": "Si2–O6", "group": "OH", "length_ang": 1.756, "bond_order": 0.55, "charge": -0.91, "hydrogen_bonds_accepted": 1, "angle_from_the_leaving_atom": 92}, {"atoms": "Si2–O8", "group": "OH", "length_ang": 1.753, "bond_order": 0.57, "charge": -0.89, "hydrogen_bonds_accepted": 1, "angle_from_the_leaving_atom": 176}], "other_changing_bonds": [{"atoms": "H5–H21", "length_ang": 1.024, "bond_order": 0.34}, {"atoms": "O9–H18", "length_ang": 1.551, "bond_order": 0.18}, {"atoms": "O10–H18", "length_ang": 1.028, "bond_order": 0.65}, {"atoms": "O10–H21", "length_ang": 1.192, "bond_order": 0.45}]}, {"point": "the products' complex", "molecules": "SiH₂O₂F₃⁻ + NH₄⁺ + H₂ + 2 H₂O", "free_energy_at_25_C_kJ_per_mol": {"ωB97M-V": -125.3, "PBE0-D3(BJ)": -116.4, "r²SCAN-D4": -132.8, "LC-ωPBE-D3(BJ)": -126.9, "CCSD(T)": -117.8, "ωB97M-V in C-PCM": -127.0}, "energy_without_thermal_terms_by_ωB97M-V_kJ_per_mol": -171.8, "centre": "Si2", "centre's_charge": 2.01, "centre's_neighbours": [{"atoms": "Si2–H5", "group": "H₂, which leaves", "length_ang": 4.285, "bond_order": 0, "charge": 0.01}, {"atoms": "Si2–F1", "group": "F", "length_ang": 1.69, "bond_order": 0.5, "charge": -0.65, "hydrogen_bonds_accepted": 0}, {"atoms": "Si2–F3", "group": "F", "length_ang": 1.714, "bond_order": 0.5, "charge": -0.66, "hydrogen_bonds_accepted": 0}, {"atoms": "Si2–F4", "group": "F", "length_ang": 1.642, "bond_order": 0.59, "charge": -0.61, "hydrogen_bonds_accepted": 0}, {"atoms": "Si2–O8", "group": "OH", "length_ang": 1.676, "bond_order": 0.68, "charge": -0.88, "hydrogen_bonds_accepted": 1}, {"atoms": "Si2–O9", "group": "OH", "length_ang": 1.676, "bond_order": 0.68, "charge": -0.89, "hydrogen_bonds_accepted": 1}]}], "barrier": {"at_25_C_kJ_per_mol": {"ωB97M-V": 92.2, "PBE0-D3(BJ)": 86.0, "r²SCAN-D4": 70.5, "LC-ωPBE-D3(BJ)": 87.2, "CCSD(T)": 103.5, "ωB97M-V in C-PCM": 94.3}, "range_over_the_methods_kJ_per_mol": 33.0, "that_range_as_percent_of_ωB97M-V's_barrier": 36, "by_ωB97M-V_it_runs": "from intermediate 1 to saddle 2", "its_parts_by_ωB97M-V_kJ_per_mol": {"energy_in_a_vacuum": 161.0, "the_continuum": -62.2, "zero_point_energy": -11.8, "thermal_enthalpy": -4.9, "minus_T_times_entropy": 10.2}, "the_same_rise_by_the_structures'_B3LYP-D4_kJ_per_mol": 95.7}, "rates": [{"celsius": 25, "barrier_by_ωB97M-V_kJ_per_mol": 92.2, "log10_of_the_rate_per_second_with_1_mol_per_L_of_etchant": {"ωB97M-V": -3.4, "PBE0-D3(BJ)": -2.3, "r²SCAN-D4": 0.4, "LC-ωPBE-D3(BJ)": -2.5, "CCSD(T)": -5.3, "ωB97M-V in C-PCM": -3.7}, "log10_of_the_dilute_rate_constant_from_the_separate_reactants_by_ωB97M-V_L_per_mol_s": 4.1}, {"celsius": 80, "barrier_by_ωB97M-V_kJ_per_mol": 94.0, "log10_of_the_rate_per_second_with_1_mol_per_L_of_etchant": {"ωB97M-V": -1.0, "PBE0-D3(BJ)": -0.1, "r²SCAN-D4": 2.2, "LC-ωPBE-D3(BJ)": -0.3, "CCSD(T)": -2.7, "ωB97M-V in C-PCM": -1.4}}], "net_reaction": {"about": "That bond's reaction with the neutral reagent, between separate molecules in the continuum with no explicit water, each at 1 mol/L but for water, which is pure. Against eight measured equilibria, ωB97M-V's net reactions are 28 kJ/mol (109%) too favourable for the four in which HF replaces a borate's OH, and 6 (47%) off on average for the rest.", "smiles": "F[SiH](F)F + O >> O[Si](F)(F)F + [H][H]", "free_energy_at_25_C_kJ_per_mol": {"ωB97M-V": -84.9, "PBE0-D3(BJ)": -79.1, "r²SCAN-D4": -93.1, "LC-ωPBE-D3(BJ)": -80.9, "CCSD(T)": -85.4, "ωB97M-V in C-PCM": -92.8}, "energy_without_thermal_terms_by_ωB97M-V_kJ_per_mol": -71.4}, "other_saddles_or_held_points": {"about": "These are the structures' own B3LYP-D4 energies, with no thermal terms, above the reactants' complex. None is on the paths above.", "list": [{"between": ["intermediate 2", "an adduct"], "is_a_saddle": true, "energy_kJ_per_mol": -13.4, "changing_bonds_ang": ["Si–O 3.00"]}, {"between": ["the reactants' complex", "an adduct"], "is_a_saddle": false, "energy_kJ_per_mol": -2.5, "changing_bonds_ang": ["Si–O 3.37"]}, {"between": ["intermediate 2", "an adduct"], "is_a_saddle": true, "energy_kJ_per_mol": 10.4, "changing_bonds_ang": ["N–H 1.41", "O–H 1.13"]}, {"between": ["the products' complex", "intermediate 1"], "is_a_saddle": true, "energy_kJ_per_mol": 13.9, "changing_bonds_ang": ["Si–H 1.64", "H–H 1.03", "O–H 1.55", "O–H 1.03", "O–H 1.18"]}, {"between": ["the products' complex", "an adduct"], "is_a_saddle": true, "energy_kJ_per_mol": 15.2, "changing_bonds_ang": ["Si–H 1.64", "H–H 1.03", "O–H 1.18"]}]}, "starts_in_the_search": 8055, "series": ["Si–H, with F or SiH₃ on the centre, in which what changes is the number of SiH₃ groups on the centre", "Si–H, with F or GeH₃ on the centre, in which what changes is the number of GeH₃ groups on the centre", "Si–H, with H or F on the centre, in which what changes is the number of F groups on the centre", "Si–H, with OH or F on the centre, in which what changes is the number of F groups on the centre", "SiF₃–H with each etchant"], "structures_ang": {"the separate cluster": ["F 0.373 0.814 1.287", "Si -0.049 0.029 -0.030", "F 1.242 -0.058 -0.954", "F -0.407 -1.457 0.408", "H -1.159 0.673 -0.711"], "the reactants' complex": ["F 0.022 1.226 -3.130", "Si -0.707 0.850 -1.765", "F -0.549 2.112 -0.810", "F -2.260 0.725 -2.093", "H -0.177 -0.370 -1.195", "O -1.199 0.739 2.016", "N 2.639 1.101 -0.611", "O -2.487 -1.374 0.847", "O 1.224 -0.282 1.360", "O -0.056 -2.562 0.299", "H -0.274 0.457 1.779", "H -1.308 1.618 1.623", "H 2.377 2.083 -0.729", "H 3.600 1.103 -0.260", "H 2.682 0.694 -1.549", "H -2.124 -0.540 1.239", "H -3.024 -1.093 0.090", "H 0.882 -1.113 0.962", "H 1.699 0.199 0.623", "H -0.969 -2.217 0.455", "H 0.011 -3.357 0.849"], "held point 1": ["F -0.598 1.503 -0.314", "Si 0.788 2.198 -0.661", "F 1.001 2.073 -2.232", "F 0.597 3.750 -0.357", "H 1.897 1.651 0.099", "O -1.030 -0.943 -2.577", "N 0.480 0.589 2.841", "O -2.378 -1.268 -0.188", "O 0.108 -1.544 1.110", "O 1.351 -1.072 -1.236", "H -0.124 -0.974 -2.177", "H -1.118 -0.045 -2.932", "H 0.456 0.290 3.819", "H -0.237 1.312 2.741", "H 1.383 1.051 2.702", "H -1.984 -1.158 -1.089", "H -2.908 -2.077 -0.241", "H -0.808 -1.469 0.759", "H 0.225 -0.764 1.731", "H 0.973 -1.284 -0.339", "H 1.926 -1.819 -1.460"], "intermediate 1": ["F 1.620 -0.257 0.467", "Si 1.398 1.372 0.465", "F 1.825 1.419 -1.205", "F 0.987 1.293 2.160", "H 2.529 2.257 0.790", "O -0.144 1.898 0.074", "N -0.961 -1.981 0.397", "O 0.866 -0.300 -3.107", "O -1.430 -0.016 -1.545", "O -0.760 -0.672 2.892", "H -0.724 2.032 0.839", "H -0.922 -1.504 1.330", "H -0.146 0.072 2.708", "H -1.695 -2.697 0.406", "H -1.160 -1.274 -0.357", "H 1.299 0.339 -2.502", "H 0.867 0.133 -3.973", "H -1.084 0.741 -1.024", "H -0.059 -2.431 0.211", "H -1.583 -0.252 3.185", "H -0.724 -0.170 -2.213"], "saddle 1": ["F -0.438 -1.461 2.243", "Si -0.275 0.223 2.201", "F 1.049 -0.048 1.159", "F 0.646 0.477 3.546", "H -1.648 0.338 2.781", "O -0.295 0.032 -2.274", "N 1.272 -1.840 -0.925", "O -1.893 -0.582 -0.055", "O 0.371 2.351 -1.077", "O -0.396 1.762 1.448", "H -0.575 0.153 -3.193", "H 0.746 -1.248 -1.608", "H 2.228 -2.006 -1.256", "H 0.796 -2.740 -0.800", "H 1.289 -1.323 -0.026", "H -1.412 -0.418 -0.894", "H -1.681 -1.498 0.178", "H -0.015 0.926 -1.937", "H 1.322 2.537 -1.058", "H 0.127 2.146 -0.135", "H -1.218 2.217 1.681"], "intermediate 2": ["F 1.274 0.448 -3.103", "Si 0.437 0.989 -1.704", "F -0.506 1.366 -0.291", "F 1.492 2.288 -1.443", "H -0.531 1.752 -2.548", "O 0.606 -1.438 1.457", "N 0.135 1.168 2.348", "O 1.314 -0.153 -0.734", "O -0.899 -0.580 -2.039", "O -1.714 -1.965 0.109", "H 0.946 -1.006 0.617", "H 1.246 -2.128 1.692", "H 0.380 0.154 2.329", "H -0.123 1.423 1.371", "H 0.940 1.722 2.658", "H 1.969 -0.633 -1.259", "H -0.656 1.333 2.981", "H -1.696 -0.265 -2.494", "H -0.939 -1.866 0.716", "H -1.223 -1.074 -1.230", "H -2.453 -1.536 0.568"], "saddle 2": ["F -0.877 -0.756 -0.536", "Si -0.120 0.613 -1.240", "F -0.944 0.312 -2.714", "F 0.808 1.837 -2.007", "H 1.015 -0.400 -1.857", "O 0.791 0.809 0.248", "N -2.070 0.797 1.724", "O -1.368 1.717 -0.696", "O 1.565 -1.360 1.506", "O 1.893 -2.190 -0.893", "H 1.283 -0.470 1.129", "H 1.459 1.504 0.178", "H -1.463 1.210 2.441", "H -1.856 1.228 0.767", "H -1.882 -0.210 1.669", "H -3.050 0.948 1.986", "H -2.099 1.786 -1.326", "H 1.820 -1.990 0.113", "H 2.387 -1.194 1.994", "H 1.316 -2.952 -1.078", "H 1.392 -1.239 -1.407"], "the products' complex": ["F 0.175 1.750 0.019", "Si 1.764 1.201 -0.156", "F 3.379 0.653 -0.324", "F 2.317 2.740 -0.017", "H 0.271 -2.813 -0.023", "O -1.036 -0.422 -2.381", "N -1.020 -0.238 2.112", "O 1.380 0.635 -1.686", "O 1.571 0.299 1.243", "O -2.617 -0.558 -0.163", "H -1.405 0.146 -3.074", "H -0.167 -0.011 -2.147", "H -1.353 0.552 2.674", "H -2.059 -0.477 -0.979", "H -1.064 -1.090 2.681", "H 2.113 0.198 -2.144", "H 0.359 -2.060 0.027", "H 2.332 -0.246 1.492", "H -1.633 -0.347 1.265", "H -3.274 0.151 -0.235", "H -0.032 -0.062 1.815"]}, "run_times": ["search by a learned potential (OrbMol-v2) plus a model of solvation, 2 runs (16 to 21 atoms): 433 to 1,129 s each on 16 vCPUs (AMD EPYC).", "convergence of saddles, with the descents to their ends, by B3LYP-D4 in C-PCM water, in PySCF, 8 runs (21 atoms): 261 to 1,001 s each on 8 vCPUs (AMD EPYC, Intel Xeon).", "relaxation of the lowest candidates by B3LYP-D4 in C-PCM water, in PySCF, 4 runs (21 atoms): 205 to 614 s each on 8 vCPUs (AMD EPYC, Intel Xeon).", "vibrations by B3LYP-D4 in C-PCM water, in PySCF, 7 runs (21 atoms): 267 to 342 s each on 16 vCPUs (AMD EPYC).", "def2-TZVPD single points in PySCF, in four functionals in SMD water, and in ωB97M-V also in C-PCM and a vacuum, 15 runs (2 to 21 atoms): 5 to 647 s each on 4 vCPUs (AMD EPYC, Intel Xeon).", "search by a learned potential (OrbMol-v2) plus a model of solvation, 4 runs (2 to 6 atoms): 10 to 93 s each on 4 vCPUs (AMD EPYC).", "relaxation of the lowest candidates by B3LYP-D4 in C-PCM water, in PySCF, 5 runs (2 to 16 atoms): 12 to 155 s each on 4 vCPUs (AMD EPYC).", "vibrations by B3LYP-D4 in C-PCM water, in PySCF, 5 runs (2 to 16 atoms): 4 to 267 s each on 4 vCPUs (AMD EPYC)."]}